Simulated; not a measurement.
{"formula": "Ba5SrAu3", "space_group": "P2/m", "property": "Mössbauer parameters", "of": {"nucleus": "197Au"}, "method": {"name": "r²SCAN", "program": "dft", "known_error": "Those of linear gold(I) were 11 to 38% too small, and those of square-planar gold(III) up to 1.9 mm/s off, most of all where the measured one is near zero."}, "notes": ["Spin–orbit coupling is left out, which can move the gradients at and beside Au. In our tests it moved some heavy elements' by next to nothing, and Bi's in Bi₂Se₃ by over half.", "The line was fitted to shifts from −1.47 to +2.45 mm/s, so one outside that range may be further off."], "caution": "Some of these results are doubtful; see the notes after them.", "values": {"sites": {"Au1": {"isomer_shift_mm_per_s": null, "quadrupole_splitting_mm_per_s": -0.81, "Vzz_1e21_V_per_m2": -7.66, "asymmetry": 0.07, "Vzz_axis": "towards a neighbouring Ba"}, "Au2": {"isomer_shift_mm_per_s": null, "quadrupole_splitting_mm_per_s": -0.41, "Vzz_1e21_V_per_m2": -3.77, "asymmetry": 0.44, "Vzz_axis": "towards a neighbouring Ba"}, "Au3": {"isomer_shift_mm_per_s": null, "quadrupole_splitting_mm_per_s": 0.35, "Vzz_1e21_V_per_m2": 3.27, "asymmetry": 0.05, "Vzz_axis": "towards a neighbouring Ba"}, "Au4": {"isomer_shift_mm_per_s": null, "quadrupole_splitting_mm_per_s": -1.05, "Vzz_1e21_V_per_m2": -9.67, "asymmetry": 0.34, "Vzz_axis": "along its bonds to Ba and Sr"}}}, "structure": {"cell": {"a": 7.66, "b": 4.793, "c": 23.536, "beta": 90.67}, "sites": [["Ba", "2m", 0.2711, 0, 0.8901], ["Ba", "2m", 0.2847, 0, 0.231], ["Ba", "2m", 0.2893, 0, 0.5652], ["Ba", "2n", 0.206, 0.5, 0.3963], ["Ba", "2n", 0.2271, 0.5, 0.0601], ["Sr", "2n", 0.2191, 0.5, 0.7277], ["Au", "1a", 0, 0, 0], ["Au", "1h", 0.5, 0.5, 0.5], ["Au", "2m", 0.013, 0, 0.67], ["Au", "2n", 0.4936, 0.5, 0.8302]], "relaxed_in": "r²SCAN", "starting_structure": "a calculated one from the Alexandria database"}, "ground_state": {"method": "r²SCAN", "program": "dft", "energy_above_hull_meV_per_atom": 0, "magnetic_order": "none", "kind_of_order_is_decided_in_this_method": false}, "notes_on_the_results": {"notes": ["The parameters are for atoms at rest. Velocities are for the γ ray of 77.3 keV. The splitting has the sign of eQVzz, for the ground level's tabulated quadrupole moment Q of +547 mb (Stone, IAEA, INDC(NDS)-0833, 2021). A site's number counts its element's sites in the structure's order.", "At Au1 the isomer shift comes out as +8.61 mm/s.", "At Au2 the isomer shift comes out as +8.68 mm/s.", "At Au3 the isomer shift comes out as +8.49 mm/s.", "At Au3, a coarser mesh of k-points changes the quadrupole splitting by 0.03 mm/s.", "At Au4 the isomer shift comes out as +8.60 mm/s.", "By Löwdin's projections in the DFT code, Au1's d orbitals hold 9.70 electrons, and dxy + dx²−y² − (dxz + dyz)/2 − dz² is 0.00, with z along the axis of Vzz; Au2's d orbitals hold 9.69 electrons, and dxy + dx²−y² − (dxz + dyz)/2 − dz² is 0.00, with z along the axis of Vzz; Au4's d orbitals hold 9.70 electrons, and dxy + dx²−y² − (dxz + dyz)/2 − dz² is 0.00, with z along the axis of Vzz. These counts move charge from anions to cations, so they compare only between sites with like neighbours, and to about 0.03 electron. A positive imbalance makes Vzz more positive, but uneven p orbitals, which aren't counted, often outweigh it.", "The isomer shift is against a source in Pt, from the density at the nucleus by a straight line that is fitted to the measured shifts of 12 sites. It misses those by nearly a fifth of their range, so the shift isn't given as a value."]}, "run_times": {"this_property": ["r²SCAN single point with electric field gradients (18 atoms, 224 k-points): 2.0 min on 16 vCPUs (Intel Xeon).", "r²SCAN single point with electric field gradients on a coarser k-mesh as a check (18 atoms, 126 k-points): 3.0 min on 4 vCPUs (Intel Xeon).", "r²SCAN single point (18 atoms, 126 k-points): 66 s on 16 vCPUs (AMD EPYC).", "Together these used 62 vCPU-minutes."]}}